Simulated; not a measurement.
{"formula": "SrCa3", "space_group": "C2/m", "property": "Bader charges", "method": {"name": "r²SCAN, with Bader's analysis of the density", "program": "our DFT code", "known_error": "In our tests on over 100 crystals, our DFT code's and VASP's mean charges of an element differed by 0.01 e in the median, and by about 0.3 e at most, in perchlorates, where our DFT code's match a calculation with all the electrons."}, "notes": ["Sites are numbered by element in the order of the structure's list, and are given only where an element's atoms differ by 0.05 e or more.", "A Bader charge is not an oxidation state: in a salt it's usually smaller, and in an alloy it also counts how the atoms share the space.", "Our own script averages the atoms' charges, and gives any maximum of the density on a bond between two like atoms of a non-metal or metalloid to those atoms.", "Electrons between the atoms, as in an electride, count as an atom's unless the density has a maximum there."], "structure": {"cell": {"a": 13.345, "b": 4.036, "c": 6.989, "beta": 100.13}, "sites": [["Sr", "2a", 0, 0, 0], ["Ca", "2d", 0, 0.5, 0.5], ["Ca", "4i", 0.2462, 0, 0.7438]], "relaxed_in": "r²SCAN", "starting_structure": "a calculated one from the Alexandria database"}, "values": {"mean_charges_e": {"Sr": 0.77, "Ca": -0.26}, "charges_of_unlike_sites_e": {"Ca1": -0.45, "Ca2": -0.16}, "mean_basin_volumes_Å3": {"Sr": 34.5, "Ca": 50.3}}, "ground_state": {"method": "r²SCAN", "program": "our DFT code", "energy_above_hull_meV_per_atom": 22, "magnetic_order": "none"}, "run_times": {"this_property": ["Our DFT code, r²SCAN single point with Bader charges (4 atoms, 1,250 k-points): 11 s on 16 vCPUs (Intel Xeon)."]}}